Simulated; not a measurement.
{"step": "CH3NH* → CH2NH* + H*", "face": "Co(0001)", "about": "Part of a network of reactions for the thermal atomic layer deposition of Co on itself. The slab was cut from the crystal at rev-vdW-DF2's lattice (a = 2.478, c = 4.003 Å), and is 6.0 Å thick, with its lowest 50% of atoms held. It's a magnet in rev-vdW-DF2, with up to 1.7 μB on an atom, and the learned potentials that proposed its structures take no spin. In rev-vdW-DF2's tests of this slab with Cl, CO and an adatom, a finer k-mesh than the energies' moved an energy of adsorption by up to 0.02 eV (1.2%), a wider cell (where the site was the same) by 0.01 eV (0.7%), and more held layers by 0.02 eV (0.9%), where the percentages are of those energies' mean size. r²SCAN+rVV10 makes the clean slab a stronger magnet than rev-vdW-DF2 does (1.80 μB an atom against 1.67), and can stand apart on it: counted from CH₄ and H₂, it puts a C atom 0.67 eV higher, against at most 0.13 on the pure metals without spin.", "method": "Plane-wave PAW DFT in our DFT code. rev-vdW-DF2 made the structures and vibrations, from starts that learned potentials proposed, and r²SCAN+rVV10, optB88-vdW and RPBE are single points on those structures. optB88-vdW is close kin to rev-vdW-DF2, so their agreement shows little, and RPBE has no dispersion, so it binds large fragments too weakly. A star marks what is adsorbed. Each fragment is alone in its cell on a clean face, where a film that grows is crowded and rough. Energies are electronic, with no zero-point energy unless they say so. The slab is Co64, with its lowest 32 atoms held, in a cell of 0.85 nm² by 22.5 Å, with a dipole correction. Its k-mesh is 2×2 shifted for structures and 3×3 shifted for energies, which are extrapolated from a Gaussian smearing of 0.2 eV. Each energy had a search for lower electronic states. rev-vdW-DF2's also tested for a magnet, and the other methods have spin only where it found one. Wavenumbers are with the slab held still, so by the reduced mass the stretch of a bond to one of its atoms is too low, by up to about half where that atom is much the lighter. Reactants and products are each at their lowest found, and apart, from runs that aren't among those timed here. Atoms count as bonded within 1.22 times the sum of their covalent radii plus 0.1 Å, and hollows of different stacking aren't told apart.", "search": "The learned potential PET-MAD began 18 scans and 40 guesses with the bonds half made, and refined the lowest, which it also tried at 24 other places. Another learned potential climbed from 32 copies of the lowest tops. DFT tried 2 of the lowest paths, and a lower one may exist. Moves between sites and conformers are taken to be faster than the step. One calculator jumped between all these structures, which is the likely cause of any warning on its trajectory's energy.", "known_errors": ["Against 15 barriers of small molecules on Ru, Rh, Ir and NiAl, derived from measurements (three are those of functionals that match molecular beams, one of them RPBE), the mean absolute error was 0.41 eV (46% of the mean size) in rev-vdW-DF2, 0.50 (55%) in r²SCAN+rVV10, 0.35 (39%) in optB88-vdW and 0.16 (18%) in RPBE. On average rev-vdW-DF2 put the 7 from the gas 0.56 eV (77%) too low, the 5 splittings on the surface 0.29 eV (31%) too low and the 3 recombinations 0.28 eV (22%) too high. In rev-vdW-DF2, 29 differences between them of over 0.2 eV (0.87 on average) were 58% off, and 86% had the right sign. So rev-vdW-DF2 missed our pass mark (0.2 eV and 25%, with differences under 50% off and 85% right in sign). RPBE met it. Trends between faces are barely tested. No measured case had a halogen, a precursor or a large ligand, or was on Mo or a silicide.", "A random 162 steps were searched again on PET-MAD alone, about three times as hard and from another seed. In rev-vdW-DF2 its top was over 0.1 eV lower (about 14% of a typical barrier) in 24, and that much higher in 11. Only 10 of the lower ones were converged saddles that lead to the products, and those were at most 0.5 eV lower.", "As a test of the program alone, VASP made r²SCAN+rVV10 single points on the same structures for 1099 steps of smaller fragments without spin. Its barriers differed from our DFT code's by a mean 0.004 eV (0.6% of their mean size), and by at most 0.03."], "outcome": "The top is a saddle that was converged on DFT's forces, with a negative curvature along its mode. DFT relaxations from its two sides gave the structures before and after it. Those could stop at 0.05 eV/Å, so either may be a shelf and no true minimum.", "top_above_the_reactants_eV": {"rev-vdW-DF2": 0.67, "r²SCAN+rVV10": 0.59, "optB88-vdW": 0.78, "RPBE": 0.84, "range": "0.25 eV, 35% of their mean size (0.19 eV without RPBE)"}, "reaction_energy_eV": {"rev-vdW-DF2": -0.15, "r²SCAN+rVV10": -0.15, "optB88-vdW": 0.0, "RPBE": 0.14, "range": "0.29 eV, 264% of their mean size (0.15 eV without RPBE)", "signs": "differ, but only by RPBE's"}, "rates": {"about": "By transition-state theory, at kT/h over the highest in free energy of the top and the two sides, with no tunnelling, diffusion or count of equivalent paths. Where two fragments meet, a constant is per site, and is to be multiplied by both coverages. The adsorbate's atoms vibrate harmonically on a rigid slab, with imaginary modes and those under 50 cm⁻¹ raised to that, which understates the entropy of what is loosely bound.", "°C": [200, 300, 400], "forward": {"rev-vdW-DF2_zero_point_change_to_the_top_eV": -0.16, "rev-vdW-DF2_prefactor_over_the_top_at_300_°C_per_s": "3.7e+12", "log10_rate_constant_per_s": {"rev-vdW-DF2": [7.0, 8.0, 8.7], "r²SCAN+rVV10": [7.9, 8.8, 9.4], "optB88-vdW": [5.9, 7.1, 7.9], "RPBE": [5.2, 6.6, 7.5], "range": [2.7, 2.2, 1.9], "range_without_RPBE": [2.0, 1.7, 1.5]}}, "backward": {"rev-vdW-DF2_zero_point_change_to_the_top_eV": 0.0, "rev-vdW-DF2_prefactor_over_the_top_at_300_°C_per_s": "2.4e+13", "log10_rate_constant_per_s": {"rev-vdW-DF2": [4.6, 6.2, 7.3], "r²SCAN+rVV10": [5.5, 6.9, 8.0], "optB88-vdW": [5.0, 6.5, 7.6], "RPBE": [5.8, 7.2, 8.2], "range": [1.2, 1.0, 0.9], "range_without_RPBE": [0.9, 0.7, 0.7]}}}, "in_rev-vdW-DF2": {"apart": {"CH3NH*": "N to 2 Co", "CH2NH*": "C to 2 Co; H to 1 Co; N to 2 Co", "H*": "H to 3 Co"}, "along_the_path": {"before": {"eV_against_the_top_on_the_structures_mesh": -0.65, "parting_C1–H3_Å": 1.11, "bonded": "N to 2 Co"}, "top": {"eV_against_the_top_on_the_structures_mesh": 0.0, "parting_C1–H3_Å": 1.47, "bonded": "C to 1 Co; H to 1 Co; N to 2 Co"}, "after": {"eV_against_the_top_on_the_structures_mesh": -0.51, "parting_C1–H3_Å": 2.41, "bonded": "C to 2 Co; H to 1 Co; H to 3 Co; N to 2 Co"}}, "at_the_top": {"bonds_to_the_slab_Å": {"C1–Co(s)": [2.09], "H3–Co(s)": [1.6], "N5–Co(s)": [1.95, 2.07]}, "own_bonds_Å": {"C1–H2": 1.1, "C1–H4": 1.1, "C1–N5": 1.42, "N5–H6": 1.03}, "bader_charge_e": -0.43, "bader_charges_e": {"C1": 0.27, "H2": 0.05, "H3": -0.08, "H4": 0.05, "N5": -1.07, "H6": 0.35}, "work_function_eV": {"clean": 5.21, "with_it": 4.38}, "d_band_centre_of_the_bonded_atoms_when_clean_eV": -1.39, "moment_of_the_cell_μB": {"clean": 106.89, "with_it": 106.14}, "largest_move_of_a_slab_atom_Å": 0.18, "wavenumbers_cm-1": "903i 101 183 231 355 377 492 689 908 1075 1086 1146 1283 1423 1667 2960 3036 3208", "structure_Å": "C1 0.00 0.00 2.21; H2 -0.28 -1.02 2.48; H3 1.20 -0.30 1.41; H4 0.56 0.52 3.00; N5 -1.04 0.75 1.61; H6 -1.11 1.69 2.04; Co(s) 0.37 0.27 0.17; Co(s) -2.17 0.24 0.10"}}, "run_times": ["a search for a fragment's poses with the learned potential PET-MAD (70 atoms): 152 s on 16 vCPUs (AMD EPYC).", "a search for a step's saddles with the learned potential PET-MAD (70 atoms): 568 s on 16 vCPUs (Intel Xeon).", "rev-vdW-DF2 search for a saddle and its ends in our DFT code, with the learned potential PET-MAD choosing the steps, 2 runs (70 atoms): 656 to 699 s each on 16 vCPUs (AMD EPYC, Intel Xeon).", "rev-vdW-DF2 relaxation of a slab in our DFT code (64 atoms): 82 s on 16 vCPUs (Intel Xeon).", "rev-vdW-DF2 single point on a slab in our DFT code, with a search for lower electronic states, 3 runs (64 to 70 atoms): 138 to 294 s each on 16 vCPUs (AMD EPYC, Intel Xeon).", "r²SCAN+rVV10 single point on a slab in our DFT code, with a search for lower electronic states, 2 runs (64 to 70 atoms): 241 to 942 s each on 16 vCPUs (AMD EPYC, Intel Xeon).", "optB88-vdW single point on a slab in our DFT code, with a search for lower electronic states, 2 runs (64 to 70 atoms): 170 to 277 s each on 16 vCPUs (AMD EPYC, Intel Xeon).", "RPBE single point on a slab in our DFT code, with a search for lower electronic states, 2 runs (64 to 70 atoms): 124 to 130 s each on 16 vCPUs (AMD EPYC).", "searches for saddles and their ends with a learned potential, and not DFT (70 atoms): 7 s on one shared H100.", "rev-vdW-DF2 force constants of an adsorbate by finite differences in our DFT code (70 atoms): 1,416 s on 16 vCPUs (Intel Xeon)."]}